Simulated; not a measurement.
{"formula": "CsLiNpO3", "space_group": "Cmcm", "property": "magnetic ground state among collinear orders", "method": {"name": "r²SCAN+U (U = 1 eV on Np)", "program": "dft", "known_error": "Our tests don't give its error for the magnetic order of a compound of Np or Pu, and it can choose the wrong order, or give one to a crystal that really has none."}, "notes": ["The moments are spins alone, and a site's is that within a sphere whose radius is about 0.4 of its atom's shortest bond.", "The values with spin–orbit coupling rest on a further run, with no atom moved and the spins started along c. All the others leave it out. A small change in an actinide's spin doesn't show that the coupling matters little.", "The moments on neptunium are the spins alone, without the orbital moment, which opposes the spin and is usually as large or larger. The real moments on neptunium, and their order, may be quite different, or they may vanish."], "caution": "Some of these results are doubtful; see the notes after them.", "structure": {"cell": {"a": 3.576, "b": 13.108, "c": 8.978}, "sites": [["Cs", "4c", 0, 0.2667, 0.25], ["Li", "4c", 0, 0.5461, 0.25], ["Np", "4a", 0, 0, 0], ["O", "4c", 0, 0.9717, 0.25], ["O", "8f", 0, 0.3995, 0.5519]], "relaxed_in": "r²SCAN+U (U = 1 eV on Np)", "starting_structure": "a calculated one from the Alexandria database"}, "values": {"magnetic_order": "antiferromagnetic", "kind_of_order_is_decided_in_this_method": true, "net_moment_μB_per_formula_unit": 0.0, "site_moments_μB": {"Np": [2.63, -2.63]}, "with_spin_orbit": {"sizes_of_spin_moments_μB": {"Np": 2.5}}, "without_it_on_the_same_k_points": {"sizes_of_spin_moments_μB": {"Np": 2.63}}, "list_of_orders": [{"order": "the ground state's order (spins opposed in none of the Np–Np pairs at 3.58 Å, all at 4.49 Å and none at 6.79 Å)", "energy_meV_per_magnetic_atom": -3.3}, {"order": "spins opposed in none of the Np–Np pairs at 3.58 Å, all at 4.49 Å and all at 6.79 Å", "energy_meV_per_magnetic_atom": -3.3}, {"order": "spins opposed in none of the Np–Np pairs at 3.58 Å, half at 4.49 Å and none at 6.79 Å", "energy_meV_per_magnetic_atom": -1.7}, {"order": "spins opposed in none of the Np–Np pairs at 3.58 Å, half at 4.49 Å and all at 6.79 Å", "energy_meV_per_magnetic_atom": -1.7}, {"order": "parallel spins", "energy_meV_per_magnetic_atom": 0}]}, "ground_state": {"method": "r²SCAN+U", "program": "dft", "energy_above_hull_meV_per_atom": 0}, "notes_on_the_results": {"notes": ["By their coarse meshes of k-points, the list's energies can be several meV off.", "Spins are parallel out to 3.58 Å, and opposed in all of the Np–Np pairs at 4.49 Å and in all at 5.74 Å. The spins form alternating (001) layers, 4.5 Å apart. The pairs that O bridges at over 140° are Np–O–Np at 4.49 Å (161°), all opposed.", "This is the lowest state found from ten collinear starts. The list's distances and energies, per Np, are from rougher runs with fewer k-points, on the structure relaxed from parallel spins. With the full k-points, and relaxed only where that promised a gain, this state lies 3.3 meV per Np below parallel spins. Relaxing this order promised next to no gain, so its structure is the one to which the parallel start relaxed. The list leaves out further states, from 0.0 up.", "The electrons with a U may settle in several states, and this is the lowest that a search found in this cell. A run that starts from free atoms' orbitals, with high parallel spins, ends instead in another insulating state. That lies 17 meV per atom above the lowest state that a search of the orbitals finds, with both on a starting guess that a learned potential had relaxed and DFT hadn't."]}}